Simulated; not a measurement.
{"step": "CH3C(O)O* → CH2C(O)O* + H*", "face": "Ru(10-15)", "about": "Part of a network of reactions for the thermal atomic layer deposition of Ru on itself. The slab was cut from the crystal at rev-vdW-DF2's lattice (a = 2.711, c = 4.276 Å), and is 7.2 Å thick, with its lowest 50% of atoms held. It has narrow (0001) terraces, between steps of both close-packed sorts. In rev-vdW-DF2's tests of this slab with Cl, CO and an adatom, a finer k-mesh than the energies' moved an energy of adsorption by up to 0.01 eV (0.6%), a wider cell (where the site was the same) by 0.01 eV (0.6%), and more held layers by 0.13 eV (7.0%), where the percentages are of those energies' mean size.", "method": "Plane-wave PAW DFT in our DFT code. rev-vdW-DF2 made the structures and vibrations, from starts that learned potentials proposed, and r²SCAN+rVV10, optB88-vdW and RPBE are single points on those structures. optB88-vdW is close kin to rev-vdW-DF2, so their agreement shows little, and RPBE has no dispersion, so it binds large fragments too weakly. A star marks what is adsorbed. Each fragment is alone in its cell on a clean face, where a film that grows is crowded and rough. Energies are electronic, with no zero-point energy unless they say so. The slab is Ru80, with its lowest 40 atoms held, in a cell of 1.35 nm² by 25 Å, with a dipole correction. Its k-mesh is 2×2 shifted for structures and 3×3 for energies, which are extrapolated from a Gaussian smearing of 0.2 eV. Each energy had a search for lower electronic states. rev-vdW-DF2's also tested for a magnet, and the other methods have spin only where it found one. Wavenumbers are with the slab held still, so by the reduced mass the stretch of a bond to one of its atoms is too low, by up to about half where that atom is much the lighter. Reactants and products are each at their lowest found, and apart, from runs that aren't among those timed here. Atoms count as bonded within 1.22 times the sum of their covalent radii plus 0.1 Å, and hollows of different stacking aren't told apart.", "search": "The learned potential PET-MAD began 18 scans and 40 guesses with the bonds half made, and refined the lowest, which it also tried at 24 other places. Another learned potential climbed from 32 copies of the lowest tops. DFT tried 4 of the lowest paths, and a lower one may exist. Moves between sites and conformers are taken to be faster than the step. One calculator jumped between all these structures, which is the likely cause of any warning on its trajectory's energy.", "known_errors": ["Against 15 barriers of small molecules on Ru, Rh, Ir and NiAl, derived from measurements (three are those of functionals that match molecular beams, one of them RPBE), the mean absolute error was 0.41 eV (46% of the mean size) in rev-vdW-DF2, 0.50 (55%) in r²SCAN+rVV10, 0.35 (39%) in optB88-vdW and 0.16 (18%) in RPBE. On average rev-vdW-DF2 put the 7 from the gas 0.56 eV (77%) too low, the 5 splittings on the surface 0.29 eV (31%) too low and the 3 recombinations 0.28 eV (22%) too high. In rev-vdW-DF2, 29 differences between them of over 0.2 eV (0.87 on average) were 58% off, and 86% had the right sign. So rev-vdW-DF2 missed our pass mark (0.2 eV and 25%, with differences under 50% off and 85% right in sign). RPBE met it. Trends between faces are barely tested. No measured case had a halogen, a precursor or a large ligand, or was on Mo or a silicide.", "A random 162 steps were searched again on PET-MAD alone, about three times as hard and from another seed. In rev-vdW-DF2 its top was over 0.1 eV lower (about 14% of a typical barrier) in 24, and that much higher in 11. Only 10 of the lower ones were converged saddles that lead to the products, and those were at most 0.5 eV lower.", "As a test of the program alone, VASP made r²SCAN+rVV10 single points on the same structures for 1099 steps of smaller fragments without spin. Its barriers differed from our DFT code's by a mean 0.004 eV (0.6% of their mean size), and by at most 0.03."], "outcome": "The top is a saddle that was converged on DFT's forces, with a negative curvature along its mode. DFT relaxations from its two sides gave the structures before and after it. Those could stop at 0.05 eV/Å, so either may be a shelf and no true minimum.", "top_above_the_reactants_eV": {"rev-vdW-DF2": 0.95, "r²SCAN+rVV10": 0.91, "optB88-vdW": 1.09, "RPBE": 1.42, "range": "0.51 eV, 47% of their mean size (0.18 eV without RPBE)"}, "reaction_energy_eV": {"rev-vdW-DF2": 0.16, "r²SCAN+rVV10": 0.06, "optB88-vdW": 0.25, "RPBE": 0.61, "range": "0.55 eV, 204% of their mean size (0.19 eV without RPBE)", "signs": "agree"}, "rates": {"about": "By transition-state theory, at kT/h over the highest in free energy of the top and the two sides, with no tunnelling, diffusion or count of equivalent paths. Where two fragments meet, a constant is per site, and is to be multiplied by both coverages. The adsorbate's atoms vibrate harmonically on a rigid slab, with imaginary modes and those under 50 cm⁻¹ raised to that, which understates the entropy of what is loosely bound.", "°C": [200, 300, 400], "forward": {"rev-vdW-DF2_zero_point_change_to_the_top_eV": -0.17, "rev-vdW-DF2_prefactor_over_the_top_at_300_°C_per_s": "4.8e+11", "log10_rate_constant_per_s": {"rev-vdW-DF2": [3.3, 4.8, 5.8], "r²SCAN+rVV10": [3.7, 5.1, 6.1], "optB88-vdW": [1.8, 3.6, 4.8], "RPBE": [-1.7, 0.7, 2.3], "range": [5.4, 4.4, 3.8], "range_without_RPBE": [1.9, 1.5, 1.3]}}, "backward": {"rev-vdW-DF2_zero_point_change_to_the_top_eV": -0.02, "rev-vdW-DF2_prefactor_over_the_top_at_300_°C_per_s": "1.7e+13", "log10_rate_constant_per_s": {"rev-vdW-DF2": [4.9, 6.4, 7.5], "r²SCAN+rVV10": [4.3, 5.9, 7.1], "optB88-vdW": [4.5, 6.0, 7.2], "RPBE": [4.8, 6.3, 7.4], "range": [0.6, 0.5, 0.4], "range_without_RPBE": [0.6, 0.5, 0.4]}}}, "in_rev-vdW-DF2": {"apart": {"CH3C(O)O*": "O to 1 Ru (×2)", "CH2C(O)O*": "C to 1 Ru; O to 1 Ru (×2)", "H*": "H to 2 Ru"}, "along_the_path": {"before": {"eV_against_the_top_on_the_structures_mesh": -0.75, "parting_C1–H2_Å": 1.1, "bonded": "O to 1 Ru (×2)"}, "top": {"eV_against_the_top_on_the_structures_mesh": 0.0, "parting_C1–H2_Å": 1.47, "bonded": "C to 1 Ru; H to 1 Ru; O to 1 Ru (×2)"}, "after": {"eV_against_the_top_on_the_structures_mesh": -0.56, "parting_C1–H2_Å": 2.38, "bonded": "C to 1 Ru; H to 3 Ru; O to 1 Ru (×2)"}}, "at_the_top": {"bonds_to_the_slab_Å": {"C1–Ru(s)": [2.32], "H2–Ru(s)": [1.7], "O6–Ru(s)": [2.01], "O7–Ru(s)": [2.02]}, "own_bonds_Å": {"C1–H3": 1.1, "C1–H4": 1.09, "C1–C5": 1.47, "C5–O6": 1.31, "C5–O7": 1.31}, "bader_charge_e": -0.79, "bader_charges_e": {"C1": -0.12, "H2": 0.0, "H3": 0.07, "H4": 0.06, "C5": 1.3, "O6": -1.05, "O7": -1.05}, "work_function_eV": {"clean": 4.87, "with_it": 4.97}, "d_band_centre_of_the_bonded_atoms_when_clean_eV": -1.42, "largest_move_of_a_slab_atom_Å": 0.11, "wavenumbers_cm-1": "852i 122 128 148 172 328 381 419 459 565 688 868 875 1066 1088 1242 1274 1398 1743 2993 3075", "structure_Å": "C1 0.00 0.00 1.59; H2 0.81 -0.04 0.37; H3 0.55 -0.85 2.01; H4 0.37 0.97 1.94; C5 -1.45 -0.15 1.75; O6 -2.21 0.92 1.90; O7 -1.98 -1.35 1.91; Ru(s) -0.54 -0.05 -0.66; Ru(s) -2.89 1.12 0.02; Ru(s) -2.59 -1.69 0.02"}}, "run_times": ["a search for a fragment's poses with the learned potential PET-MAD (87 atoms): 515 s on 16 vCPUs (Intel Xeon).", "a search for a step's saddles with the learned potential PET-MAD (87 atoms): 922 s on 16 vCPUs (AMD EPYC).", "rev-vdW-DF2 search for a saddle and its ends in our DFT code, with the learned potential PET-MAD choosing the steps, 2 runs (87 atoms): 840 to 1,773 s each on 16 vCPUs (AMD EPYC, Intel Xeon).", "rev-vdW-DF2 relaxation of a slab in our DFT code (80 atoms): 45 s on 16 vCPUs (AMD EPYC).", "rev-vdW-DF2 single point on a slab in our DFT code, with a search for lower electronic states, 3 runs (80 to 87 atoms): 31 to 569 s each on 16 vCPUs (AMD EPYC).", "r²SCAN+rVV10 single point on a slab in our DFT code, with a search for lower electronic states, 2 runs (80 to 87 atoms): 170 to 349 s each on 16 vCPUs (AMD EPYC, Intel Xeon).", "optB88-vdW single point on a slab in our DFT code, with a search for lower electronic states, 2 runs (80 to 87 atoms): 45 to 69 s each on 16 vCPUs (AMD EPYC).", "RPBE single point on a slab in our DFT code, with a search for lower electronic states, 2 runs (80 to 87 atoms): 39 to 80 s each on 16 vCPUs (AMD EPYC).", "searches for saddles and their ends with a learned potential, and not DFT (87 atoms): 18 s on one shared H100.", "rev-vdW-DF2 force constants of an adsorbate by finite differences in our DFT code, 2 runs (87 atoms): 505 to 588 s each on 16 vCPUs (AMD EPYC)."]}